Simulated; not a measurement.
{"title": "Selective deposition: HfCl₄ [hafnium tetrachloride] on a layer of the inhibitor Si(nPr)(OMe)₃ [trimethoxy(propyl)silane] on bare Mo(110)", "layer": {"each_molecule_binds_by": "Si(nPr)(OMe)₃ → SiC₅H₁₃O₂* + CH₂O* + ½ H₂", "molecules_in_the_full_cell": 3, "molecules_per_nm2": 2.0, "note": "The layer is taken as given here, whether or not it would form and last at a process's temperature."}, "notation": "A star marks what is bound to the surface, and an inhibitor's group is written as its formula in square brackets.", "series": [{"series": "Selective deposition: HfCl₄ [hafnium tetrachloride] on a layer of Si(nPr)(OMe)₃ [trimethoxy(propyl)silane] on each surface", "what_changes": "the surface"}, {"series": "Selective deposition: each precursor on a layer of Si(nPr)(OMe)₃ [trimethoxy(propyl)silane] on bare Mo(110)", "what_changes": "the precursor"}, {"series": "Selective deposition: HfCl₄ [hafnium tetrachloride] on a layer of each inhibitor on bare Mo(110)", "what_changes": "the inhibitor"}], "method": {"slab": "The slab was cut from the bulk crystal, with 4 atomic layers. The lowest 2 are held at the bulk's places. Its pattern was then repeated in a wider cell. Learned potentials proposed the layer's packing. For this record DFT relaxed all but the 44 held atoms of the slab's 163 (Mo₈₈Si₃C₁₈H₄₅O₉), in a periodic cell of 12.96 by 13.34 Å at 117° (1.54 nm²) that is 27.5 Å high. Those atoms and that height are the full layer's.", "dft": "Plane-wave PAW DFT, with a cutoff of 540 eV (around which the plane waves fade out), a 2×2 mesh of k-points shifted from Γ by 0.5 and 0.5 of a step, Gaussian smearing of 0.2 eV and a dipole correction. Each gas is one molecule in a box, at the same cutoff. Structures were converged on r²SCAN+rVV10's own forces, to 0.05 eV/Å, or at worst 0.1, unless a doubt says otherwise, by our optimiser, in which a learned potential only chooses the next point. Each energy is then a single point with a search for lower electronic states, magnetic ones included. The values in optB88-vdW and rev-vdW-DF2 are such single points on r²SCAN+rVV10's structures, and not those methods' own minima or saddles. The values on a finer k-mesh are single points on the same structures.", "search": "The structures were proposed by the potential PET-MAD (PET-MAD-S 1.6, learned from r²SCAN without spin), with D3(BJ) added. For binding, the whole precursor was dropped on the layer from up to 32 starts, and the lowest were briefly annealed with the layer. A reaction's own start counts as bound too, unless the potential's way in to it has a hump that would hinder it. A lower start behind such a hump is noted, or listed as a reaction if it binds by over 1.8 eV. Each search's energies count from the lowest, in DFT, of a few forms of the layer alone, among them any lower one that it had itself made. These reactions were searched, unless a note says otherwise: the sort that is fastest on the clean face and up to two others, at the roomiest places that the layer leaves, and the likeliest of a few sorts of attack on the inhibitor. For each, the precursor was lowered into the layer from up to 32 starts, held with its bonds half made, and annealed. The lowest structures were climbed to saddles, or scanned along those bonds. Where the top was low, the precursor was also drawn back out by stages, to look for a higher point on its way in. DFT then converged the best path's top and its products, but didn't follow the path between them. A saddle has a negative curvature in DFT along the reacting bonds, and may have soft unstable motions besides. Where none was reached, the top is a structure that springs held, without the springs' energy, which can lie above or below the true saddle. Where the way in has a top too, the values are for the one whose free energy at 500 K is estimated to be higher, and each rate takes whichever is higher by its own method and temperature. A second learned potential also annealed some of the best structures, and its structure is used where DFT found that clearly lower. A lower pose or path, or another reaction altogether, may exist.", "states": "All of these are r²SCAN+rVV10's, unless a key names another method. An atom's number is its place in the cell, and a bonded neighbour is any atom within about 1.3 times the sum of the covalent radii, which at a saddle can be a mere contact. Energies count from the surface before the step, with any arriving gas far away. The dipole is the whole cell's, and is positive where its positive end is on top. The room above a site is the mean distance to the inhibitors' nearest heavy atom from points 1.5, 3 and 4.5 Å above it, each counted up to 6 Å. Positions are those of the precursor and the atoms that hold it, with the vacuum along +z.", "rates": "Rates are by transition-state theory, from each named method's energies on r²SCAN+rVV10's structures, with a value for each temperature. The spread is the range of the methods' logarithms. rev-vdW-DF2 and optB88-vdW are close kin, so their agreement shows little. Gases are ideal, with their translation, rigid rotation, symmetry number and spin. Estimated vibrations come from a rule of ours, which turns a gas's rigid motions into soft vibrations and is fitted to calculated ones, so their prefactors are only typical ones. On 919 calculated states, most of them outside that fit, it misses the free energy's thermal part by 12% on average (about 13-fold in a rate at 280 °C), and by far more with bulky ligands, so it's shifted to match a like calculated state where there is one. Every site is taken to cover 0.2 nm², to match the calculated one, to ignore its neighbours and to trap each molecule that strikes it while it's empty. Desorption follows from that by detailed balance. “At once” marks a constant over kT/h, about 10¹³ s⁻¹, where this theory fails and no spread is given. A reaction's rate is how fast an unreacted site is converted for good, if that were its only reaction. A product can fall back until its by-product leaves, or until a further step uses it up, which is assumed to take a second. Only the time that a site spends unreacted is counted, so a rate can exceed that step's. The rate includes the wait for a molecule, so it can't exceed the collisions, and methods that all reach that limit may still differ on the barrier. Tunnelling, other conformers and a weakly bound molecule's free gliding are left out, so the spread isn't the whole error. These are single steps on an ideal face, and not rates of growth. An unbonded top on the way in has a loose molecule's estimate, plus 0.14 eV at 500 K, which is the mean excess of six such tops' own vibrations on oxides."}, "known_errors": ["This method's transition states missed our check against measurements: r²SCAN+rVV10 put 18 of 19, mostly of small molecules on silicon and metals, lower against the gas than experiments do, and was off by 0.38 eV on average (76% of their mean size, or 3.7 decades in a rate at 250 °C), and rev-vdW-DF2 by 0.30 eV (59%). A second check judged r²SCAN+rVV10's mean errors by pass marks that we fixed beforehand. Its measurements are mostly of small molecules, and its desorptions mostly of weakly bound ones, near 200 K. The 55 free-energy barriers to desorption from metals were 22% off, mostly too high, which passes, but is no better than guessing one value for all (rev-vdW-DF2 was 30% off, mostly too low, and misses). Without Au and Ag r²SCAN+rVV10's error is 32%, which would miss. The 31 on bare oxides and graphite were 18% off, which passes (rev-vdW-DF2 was 29% off, and misses). The 20 prefactors of desorption were 1.5 decades off, mostly too high, which only just passes, but is no better than guessing one value for all. The 16 free-energy barriers to a first reaction on metals were 26% off, mostly too low, which misses (rev-vdW-DF2 was 26% off, mostly too low, and misses). The 14 free-energy barriers to a layer's decomposition on metals were 51% off, mostly too high, which misses, and is no better than guessing one value for all (rev-vdW-DF2 was 50% off, and misses). The worst was four times too high, in a perfect layer that left its fragments no free site, and 3 more layers gave no value. The 10 chances that a precursor reacts at a collision were 4.2 decades off, too high in 8, which misses, and is no better than guessing one value for all (rev-vdW-DF2 was 4.0 decades off, too high in 8, and misses). About half of those references are our estimates from the dose that saturates a face, whereas the calculation is for its best site. The 12 chances that H₂ or CH₄ reacts at a collision with a metal were 1.6 decades off, too high in 12, which passes (rev-vdW-DF2 was 1.0 decades off, too high in 10, and passes). The 43 full layers' densities were 27% off, which misses. On metals the outcome was right for 42 of 43 molecules that react on heating, and 18 of 27 that leave whole, which misses. Another 5 of its slowest cases hadn't ended. No rate was checked for a precursor of Mo, Ru or Hf, on a native oxide, or for any precursor on a layer.", "The layer is one packing in a small periodic cell, on an ideal slab, and a missing molecule repeats in every cell. A real layer has a range of gaps, and boundaries and dirt, and can spread aside to make room. A co-reactant can also change it, as by hydrolysing a silane's remaining ligands. So these numbers don't say whether a real film grows. No barrier in a layer has been checked against a measurement.", "Forty cases on layers were searched again, from another seed and with twice the effort. In r²SCAN+rVV10, 76 bound states moved by 0.06 eV on average (5% of the binding), and three were lower by 0.2 to 0.9 eV. 126 reactions' tops moved by 0.15 eV (13% of their mean distance from the gas's level): 12 were lower by 0.2 to 1.3 eV, and 14 higher by 0.2 to 1.0. So the fastest rate at 250 °C moved over a hundredfold on 17 of 75 faces. Both searches share their potentials and their rules for sites, and can miss the same path.", "Outside the rates, energies are electronic ones, extrapolated to no smearing, with no zero-point, thermal or entropy terms and no spin–orbit coupling. They hold for this slab and coverage, and the slab's size wasn't varied for this case.", "These are calculated steps on ideal slabs, and no forecast of whether or where a film grows, even where the methods agree. A rule that we built on such steps called 22 of 50 published cases of selective deposition rightly (44%), where always saying “no selectivity” gets 25."], "on_the_full_layer": {"the_layer_alone": {"room_above_the_roomiest_site_Å": 2.8, "work_function_eV": 2.99, "dipole_e_Å": 1.58}, "binding": {"value": {"quantity": "adsorption energy of the whole precursor, which is negative where it binds", "eV": {"r²SCAN+rVV10": -0.49, "optB88-vdW": -0.62, "rev-vdW-DF2": -0.43, "r²SCAN+rVV10 on a finer k-mesh": -0.49}, "agreement": "The slab's 3 methods with dispersion agree on the sign, and span 0.19 eV, or 39% of r²SCAN+rVV10's value."}, "held_by": "no bond or hydrogen bond, going by distances", "shortest_distances_Å": {"its Cl to an inhibitor's H": 2.69}, "height_of_its_Hf_above_the_undisturbed_layer's_highest_heavy_atom_Å": 1.4, "bader_charge_of_the_bound_molecule_e": -0.02, "notes_on_the_results": {"doubts": ["The whole precursor binds more strongly once it has entered between the inhibitors, which is listed as a reaction."]}}, "reactions": [{"sort": "scission of its Hf–Cl bond", "equation": "HfCl₄ → HfCl₃* + Cl*", "outcome": "Its products didn't keep their bonds as DFT relaxed them."}, {"sort": "an attack at the O that anchors the inhibitor, with a ligand going to the face's Mo", "equation": "[CH₂O]* + HfCl₄ → Cl* + [CH₂O]HfCl₃*", "outcome": "DFT converged a saddle, which in the learned potential leads from the whole precursor to the products. On the way in between the inhibitors, the potential found no hump that lay above both its own top of the reaction and a level 1.1 eV under the gas.", "values": [{"quantity": "energy of the saddle, from the layer and the gas apart", "eV": {"r²SCAN+rVV10": 0.3, "optB88-vdW": 0.25, "rev-vdW-DF2": 0.48, "r²SCAN+rVV10 on a finer k-mesh": 0.3}, "agreement": "The slab's 3 methods with dispersion agree on the sign, and span 0.23 eV, or 77% of r²SCAN+rVV10's value."}, {"quantity": "barrier, from the bound precursor to the saddle", "eV": {"r²SCAN+rVV10": 0.79, "optB88-vdW": 0.88, "rev-vdW-DF2": 0.91, "r²SCAN+rVV10 on a finer k-mesh": 0.79}, "agreement": "The slab's 3 methods with dispersion span 0.12 eV, or 15% of r²SCAN+rVV10's value."}, {"quantity": "reaction energy with all the products on the surface, from the layer and the gas apart", "eV": {"r²SCAN+rVV10": -0.86, "optB88-vdW": -0.81, "rev-vdW-DF2": -0.65, "r²SCAN+rVV10 on a finer k-mesh": -0.9}, "agreement": "The slab's 3 methods with dispersion agree on the sign, and span 0.21 eV, or 24% of r²SCAN+rVV10's value."}], "states": [{"state": "the reaction's top", "energy_eV": 0.3, "lengths_Å": {"Hf164–O136": 3.11, "Hf164–Cl165": 2.36, "Cl165–Mo77": 3.91, "O136–Mo77": 2.23}, "height_of_its_Hf_above_the_undisturbed_layer's_highest_heavy_atom_Å": -1.0, "bonded_neighbours_Å": {"Mo77": "O136 2.23, C160 2.47, 10 Mo at 2.66 to 3.21", "O136": "C135 1.40, Mo77 2.23, Mo72 2.39", "Hf164": "H162 2.25, Cl168 2.32, Cl167 2.32, Cl166 2.33, Cl165 2.36", "Cl165": "Hf164 2.36"}, "bader_charges_e": {"Mo77": 0.41, "O136": -1.16, "Hf164": 2.37, "Cl165": -0.67}, "work_function_eV": 3.61, "dipole_e_Å": 1.06}, {"state": "the products on the surface", "energy_eV": -0.86, "lengths_Å": {"Hf164–O136": 1.87, "Hf164–Cl165": 4.11, "Cl165–Mo77": 2.56, "O136–Mo77": 3.44}, "height_of_its_Hf_above_the_undisturbed_layer's_highest_heavy_atom_Å": -0.7, "bonded_neighbours_Å": {"Mo77": "C160 2.48, Cl165 2.56, 10 Mo at 2.65 to 3.17", "O136": "C135 1.46, Hf164 1.87", "Hf164": "O136 1.87, Cl166 2.33, Cl167 2.33, Cl168 2.34", "Cl165": "Mo76 2.51, Mo81 2.51, Mo77 2.56"}, "bader_charges_e": {"Mo77": 0.33, "O136": -1.17, "Hf164": 2.43, "Cl165": -0.65}, "work_function_eV": 3.46, "dipole_e_Å": 1.18}]}, {"sort": "the whole precursor's entry between the inhibitors, to bind there", "equation": "HfCl₄ → HfCl₄*, between the inhibitors"}], "rates": {"celsius": [150, 250, 350], "gas_pressure_Pa": 10, "log10_collisions_with_a_site_per_second": [4.2, 4.1, 4.1], "the_whole_molecule": {"vibrations": "estimated", "entropy_of_adsorption_J_per_mol_K_at_250_C_and_1_bar": -164, "desorption": {"log10_prefactor_per_second_at_250_C": 16.5, "arrhenius_activation_energy_eV_at_250_C": {"r²SCAN+rVV10": 0.38, "optB88-vdW": 0.51}, "log10_rate_constant_per_second": {"r²SCAN+rVV10": [11.9, 12.8, "at once"], "rev-vdW-DF2": [12.7, "at once", "at once"], "optB88-vdW": [10.4, 11.6, 12.3], "spread": [2.3, null, null]}}, "log10_share_of_sites_taken_if_it_did_not_react": {"r²SCAN+rVV10": [-7.8, -8.7, -9.3], "rev-vdW-DF2": [-8.5, -9.3, -9.8], "optB88-vdW": [-6.2, -7.4, -8.3], "spread": [2.3, 1.9, 1.5]}}, "reactions": [{"equation": "[CH₂O]* + HfCl₄ → Cl* + [CH₂O]HfCl₃*, where the inhibitor's group is in square brackets", "note": "By r²SCAN+rVV10 at 250 °C its product mostly falls back, so its rate rests on the assumed further step, and would be higher if that is quicker.", "vibrations": "estimated", "over_its_transition_state_from_the_bound_molecule": {"log10_prefactor_per_second_at_250_C": 12.5, "log10_rate_constant_per_second": {"r²SCAN+rVV10": [2.6, 4.5, 5.8], "rev-vdW-DF2": [1.2, 3.3, 4.8], "optB88-vdW": [1.6, 3.6, 5.1], "spread": [1.4, 1.2, 1.0]}}, "log10_rate_per_site_per_second_if_it_were_the_only_reaction": {"r²SCAN+rVV10": [-5.2, -5.7, -6.9], "rev-vdW-DF2": [-7.4, -7.7, -8.6], "optB88-vdW": [-4.9, -6.2, -7.3], "spread": [2.5, 2.0, 1.7]}}, {"equation": "HfCl₄ → HfCl₄*, between the inhibitors"}]}}, "on_the_layer_with_one_molecule_missing": {"the_layer_alone": {"room_above_the_roomiest_site_Å": 3.9, "work_function_eV": 3.28, "dipole_e_Å": 1.34}, "binding": {"value": {"quantity": "adsorption energy of the whole precursor, which is negative where it binds", "eV": {"r²SCAN+rVV10": -2.78, "optB88-vdW": -2.43, "rev-vdW-DF2": -2.39, "r²SCAN+rVV10 on a finer k-mesh": -2.78}, "agreement": "The slab's 3 methods with dispersion agree on the sign, and span 0.39 eV, or 14% of r²SCAN+rVV10's value."}, "held_by": "bonding of its Hf to the face's Mo and bonding of its Cl to the face's Mo", "shortest_distances_Å": {"its Cl to the face's Mo": 2.61, "its Hf to the face's Mo": 2.68}, "height_of_its_Hf_above_the_undisturbed_layer's_highest_heavy_atom_Å": -2.9, "bader_charge_of_the_bound_molecule_e": -0.87, "notes_on_the_results": {"doubts": ["The whole precursor binds more strongly once it has entered between the inhibitors, which is listed as a reaction."]}}, "reactions": [{"sort": "scission of its Hf–Cl bond", "equation": "HfCl₄ → HfCl₃* + Cl*", "outcome": "Its products didn't keep their bonds as DFT relaxed them."}, {"sort": "the whole precursor's entry between the inhibitors, to bind there", "equation": "HfCl₄ → HfCl₄*, between the inhibitors"}], "not_searched": ["No further reaction was searched, since in the learned potential the precursor reacts freely with the face itself."], "rates": {"celsius": [150, 250, 350], "gas_pressure_Pa": 10, "log10_collisions_with_a_site_per_second": [4.2, 4.1, 4.1], "the_whole_molecule": {"vibrations": "estimated", "entropy_of_adsorption_J_per_mol_K_at_250_C_and_1_bar": -177, "desorption": {"log10_prefactor_per_second_at_250_C": 17.1, "arrhenius_activation_energy_eV_at_250_C": {"r²SCAN+rVV10": 2.68, "rev-vdW-DF2": 2.29, "optB88-vdW": 2.32}, "log10_rate_constant_per_second": {"r²SCAN+rVV10": [-14.8, -8.7, -4.5], "rev-vdW-DF2": [-10.1, -4.9, -1.4], "optB88-vdW": [-10.5, -5.2, -1.7], "spread": [4.7, 3.8, 3.1]}}, "log10_share_of_sites_taken_if_it_did_not_react": {"r²SCAN+rVV10": [0.0, 0.0, 0.0], "rev-vdW-DF2": [0.0, 0.0, 0.0], "optB88-vdW": [0.0, 0.0, 0.0], "spread": [0.0, 0.0, 0.0]}}, "reactions": [{"equation": "HfCl₄ → HfCl₄*, between the inhibitors"}]}}, "run_times": ["annealing of the layer with the learned potential PET-MAD and D3(BJ), 2 runs (138 to 163 atoms): 267 to 391 s each on 16 vCPUs (Intel Xeon).", "search for the precursor's poses on the layer with the learned potential PET-MAD and D3(BJ), 2 runs (143 to 168 atoms): 662 to 702 s each on 16 vCPUs (AMD EPYC).", "search for the precursor's reaction in the layer with the learned potential PET-MAD and D3(BJ), 3 runs (143 to 168 atoms): 1,854 to 3,330 s each on 16 vCPUs (AMD EPYC, Intel Xeon).", "r²SCAN+rVV10 relaxation of a molecule in the DFT code, with the learned potential PET-MAD choosing the steps (5 atoms): 19 s on 8 vCPUs (AMD EPYC).", "r²SCAN+rVV10 single point of a molecule in the DFT code, with a search for lower electronic states, 2 runs (5 atoms): 35 to 102 s each on 8 vCPUs (AMD EPYC, Intel Xeon).", "r²SCAN+rVV10 relaxation, with the learned potential PET-MAD choosing the steps, 14 runs (138 to 168 atoms): 183 to 1,916 s each on 16 vCPUs (AMD EPYC, Intel Xeon).", "anneals by molecular dynamics, and relaxations with a learned potential, and not DFT, 5 runs (143 to 168 atoms): 56 to 173 s each on one shared H100.", "r²SCAN+rVV10 single point, with a search for lower electronic states, 12 runs (138 to 168 atoms): 1,246 to 4,896 s each on 16 vCPUs (AMD EPYC, Intel Xeon).", "r²SCAN+rVV10 held relaxation, with the learned potential PET-MAD choosing the steps, 2 runs (143 to 168 atoms): 345 to 415 s each on 16 vCPUs (AMD EPYC).", "r²SCAN+rVV10 search for a saddle in the DFT code, with the learned potential PET-MAD choosing the steps, 4 runs (143 to 168 atoms): 773 to 2,095 s each on 16 vCPUs (AMD EPYC, Intel Xeon).", "rev-vdW-DF2 single point, with a search for lower electronic states, 12 runs (138 to 168 atoms): 550 to 3,268 s each on 16 vCPUs (AMD EPYC, Intel Xeon).", "optB88-vdW single point, with a search for lower electronic states, 12 runs (138 to 168 atoms): 571 to 2,274 s each on 16 vCPUs (AMD EPYC, Intel Xeon).", "r²SCAN+rVV10 single point, with a search for lower electronic states, 12 runs (138 to 168 atoms): 1,288 to 6,216 s each on 32 vCPUs (AMD EPYC, Intel Xeon).", "rev-vdW-DF2 single point of a molecule in the DFT code, with a search for lower electronic states (5 atoms): 25 s on 8 vCPUs (AMD EPYC).", "optB88-vdW single point of a molecule in the DFT code, with a search for lower electronic states (5 atoms): 25 s on 8 vCPUs (AMD EPYC)."]}